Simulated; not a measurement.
{"film": "amorphous In–Ga–Zn oxide (In:Ga:Zn = 1:2:1)", "defect": "an oxygen vacancy", "method": "Plane-wave PAW DFT in VASP 6.6.1, with the potentials In_d, Ga_d_GW, Zn, O and H, at 450 eV, in a periodic amorphous cell of about 72 metal atoms, made self-consistent at the one k-point (¼, ¼, ¼). Each run begins with a rough one in PBEsol, which in a charged cell gives a BRMIX warning, as it starts from neutral atoms. Every run is a single point at a structure that r²SCAN relaxed in our DFT code, in a cell that a learned potential had quenched. A defect's structure is a minimum from a search about one site. It needn't be the lowest there, nor its charge the stable one. The cell has one defect for about 100 O, and a uniform background cancels any charge. Its O are matched to the perfect film's by the least movement, which also names any vacant site, and a distance from the defect is from the nearest of that site and its H. The O K edge is the absorption of X-rays by one O's 1s electron, in the dipole approximation, as the mean of three polarisations. The cell is made self-consistent, without spin, with a whole 1s electron or half of one taken from that O and from the cell, in the meta-GGA r²SCAN or LAK. With that density held, the empty levels are found at four special k-points. A line's energy is its level, plus the cost in total energy of the whole hole in the same functional, plus one constant for each method, which puts crystalline ZnO's highest peak at 537.6 eV, the median of seven published spectra, which span 1.1 eV. Lines are Gaussians, 1 eV wide at half height, and there are no vibrations or excitations of a second electron. Everything is for 528 to 548 eV. The edge is where the cross-section first reaches 0.25 Mb, the mean energy is weighted by it, and a peak is a maximum that stands out by 3% of the highest. An initial-state shift is the depth of r²SCAN's 1s level with no hole, less the mean in the perfect cell. For that, the levels of the half of the atoms that lie furthest from the defect are aligned with the perfect cell's. The O is the hydroxyl's, or at a vacancy the one within 4 Å whose level the vacancy changes most, up or down. It's compared with the O at the same site of the perfect film. A film's spectrum would be the mean over all its O. The initial-state shifts aren't corrected for the charged defect's periodic images or background. In, Ga and Zn count as bonded to O within 2.65, 2.35 and 2.5 Å, and to H within 2.45, 2.2 and 2.25, and H to O within 1.3.", "film's_making": "The film is modelled by 8 cubic, periodic and stoichiometric cells of 171 atoms, with no surface and no hydrogen of their own. A learned potential cooled each from a melt, at 10 K/ps from 1,900 to 700 K, at no pressure. r²SCAN relaxed the cells to zero pressure, though a cube keeps a shear stress of about 1 GPa, and aged them: it put a vacancy (neutral, and +2) or a proton at each O, or a hydride beside each metal atom, relaxed, undid that and relaxed again, and kept any form that was over 0.04 eV lower with no O–O or metal–metal bond. A wider search can still find lower ones. A sputtered or ALD film isn't made so, and its structure may differ.", "known_errors": "At three sites in r²SCAN with a whole hole, a 3×3×3 mesh in place of the four k-points changed the cross-section by 1% on average, and moved the edge and peaks by at most 0.1 eV, though a faint peak can come or go. No larger cell was tried, and no second code has repeated a spectrum.", "lab_check": "Six measured peaks of crystalline β-Ga₂O₃, In₂O₃ and Mg(OH)₂ were compared with our nearest ones. On the scale that we had fixed beforehand, from the highest peaks of ZnO and MgO, r²SCAN's with a whole hole were 1.0 eV off on average, or 30% of the peaks' spacing, which misses our bar of 15%. That matched different peaks of MgO, so after seeing the spectra we set the scale here on ZnO alone. On it the miss is 0.5 eV (15%) with a whole hole in either functional, which is no fresh test. Half a hole does as well on the oxides, but gives no separate first peak in the hydroxide. The heights weren't checked, and we found no measured spectrum of a film like these or of a defect.", "series": "O K edges: oxygen vacancies in amorphous In–Ga–Zn oxide (In:Ga:Zn = 1:2:1)", "cell": {"name": "cell 8, site 113", "atoms_with_no_defect": "In18 Ga36 Zn18 O99", "side_Å": 12.93, "film's_density_g/cm³": 5.66}, "charge": "+2", "metals_about_the_vacant_site_in_the_perfect_film": "Ga2Zn", "atoms_within_4_Å_of_the_defect_or_described_below,_by_their_numbers_in_this_cell,_xyz_in_Å": "the vacant site: 0.00 0.00 0.00; O 157: -0.95 -0.58 1.74; Zn 57: -1.20 -1.68 0.22; Ga 45: 0.66 0.23 2.19; O 143: 2.17 0.70 1.18; O 147: 1.02 2.36 -1.04; Ga 44: 2.80 -0.64 0.07; O 108: 2.23 -1.03 -1.60; Ga 30: -0.38 2.08 -2.19; O 77: -3.01 -0.84 0.30; O 131: -2.07 1.92 -1.44; O 138: 2.13 -2.11 1.04; O 92: 0.27 1.97 2.71; O 134: 0.09 0.87 -3.43; Ga 39: -2.88 -0.36 2.22; Zn 66: 1.74 -0.03 -3.21; O 122: -1.24 -3.41 -0.44; O 101: 1.49 -0.85 3.41; In 2: -3.63 1.09 -0.42", "about_this_form": ["The perfect film here is a lower form of the cell, to which the search for this defect led."], "O": "atom 92", "is": "the most changed O within 4 Å", "neighbours_(and_how_many_O_each_metal_has)": "Ga at 1.85 Å (4 O), Ga at 1.86 Å (4 O), Zn at 2.00 Å (4 O)", "from_the_defect_Å": 3.36, "in_the_perfect_film": "Ga at 1.90 Å (5 O), Ga at 1.92 Å (4 O), Zn at 2.08 Å (4 O), Zn at 2.31 Å (4 O)", "moved_from_there_Å": 0.26, "initial-state_shift_in_r²SCAN_eV": 0.02, "of_which_the_change_from_the_perfect_film_eV": -0.42, "absorption_in_the_perfect_film": {"cross-section_in_Mb_at_every_0.5_eV_from_528_eV": {"r²SCAN, whole hole": "0.00 0.00 0.00 0.00 0.00 0.00 0.00 0.02 0.07 0.20 0.40 0.67 0.98 1.20 1.15 0.95 0.90 0.92 0.96 1.09 1.13 1.00 0.80 0.65 0.56 0.49 0.41 0.36 0.35 0.36 0.36 0.34 0.31 0.26 0.22 0.21 0.21 0.22 0.23 0.26 0.30", "r²SCAN, half a hole": "0.00 0.00 0.00 0.00 0.00 0.00 0.01 0.05 0.13 0.22 0.35 0.51 0.75 0.99 1.05 1.03 1.02 0.98 1.02 1.20 1.39 1.37 1.19 1.00 0.86 0.70 0.56 0.50 0.50 0.50 0.48 0.44 0.37 0.31 0.28 0.26 0.25 0.25 0.27 0.31 0.33", "LAK, whole hole": "0.00 0.00 0.00 0.00 0.00 0.00 0.00 0.02 0.09 0.22 0.43 0.69 0.98 1.18 1.11 0.93 0.88 0.87 0.95 1.08 1.07 0.92 0.75 0.62 0.52 0.45 0.38 0.34 0.35 0.36 0.36 0.35 0.31 0.26 0.22 0.21 0.21 0.21 0.23 0.26 0.29"}, "peaks_in_eV_(and_Mb)": {"r²SCAN, whole hole": "534.6 (1.22), 537.8 (1.14)", "r²SCAN, half a hole": "534.9 (1.05), 538.2 (1.41)", "LAK, whole hole": "534.6 (1.19), 537.7 (1.10)"}, "edge_eV": {"r²SCAN, whole hole": 532.65, "r²SCAN, half a hole": 532.62, "LAK, whole hole": 532.57}, "mean_energy_eV": {"r²SCAN, whole hole": 538.26, "r²SCAN, half a hole": 538.7, "LAK, whole hole": 538.23}}, "absorption_with_the_defect": {"cross-section_in_Mb_at_every_0.5_eV_from_528_eV": {"r²SCAN, whole hole": "0.00 0.00 0.00 0.00 0.00 0.00 0.01 0.03 0.11 0.27 0.46 0.62 0.82 1.05 1.12 1.04 0.91 0.81 0.81 0.88 0.93 0.90 0.84 0.75 0.65 0.55 0.46 0.39 0.33 0.29 0.29 0.33 0.36 0.32 0.30 0.32 0.34 0.36 0.39 0.39 0.38", "r²SCAN, half a hole": "0.00 0.00 0.00 0.00 0.00 0.01 0.02 0.08 0.16 0.26 0.35 0.46 0.65 0.85 0.95 1.04 1.07 0.99 0.96 1.01 1.05 1.04 1.06 1.05 0.97 0.81 0.68 0.56 0.46 0.40 0.40 0.44 0.41 0.37 0.37 0.38 0.40 0.42 0.42 0.43 0.45", "LAK, whole hole": "0.00 0.00 0.00 0.00 0.00 0.00 0.01 0.04 0.14 0.30 0.47 0.62 0.84 1.05 1.07 0.99 0.87 0.79 0.81 0.86 0.87 0.85 0.80 0.71 0.60 0.50 0.42 0.37 0.32 0.30 0.30 0.34 0.36 0.33 0.31 0.32 0.33 0.35 0.38 0.38 0.38"}, "peaks_in_eV_(and_Mb)": {"r²SCAN, whole hole": "534.9 (1.12), 538.1 (0.93), 543.9 (0.36)", "r²SCAN, half a hole": "535.8 (1.08), 539.2 (1.06), 543.5 (0.44)", "LAK, whole hole": "534.8 (1.08), 537.9 (0.87), 544.0 (0.36)"}, "edge_eV": {"r²SCAN, whole hole": 532.45, "r²SCAN, half a hole": 532.45, "LAK, whole hole": 532.34}, "mean_energy_eV": {"r²SCAN, whole hole": 538.69, "r²SCAN, half a hole": 539.1, "LAK, whole hole": 538.66}}, "change_from_the_perfect_film_eV": {"edge": {"r²SCAN, whole hole": -0.19, "r²SCAN, half a hole": -0.17, "LAK, whole hole": -0.23}, "mean energy": {"r²SCAN, whole hole": 0.42, "r²SCAN, half a hole": 0.4, "LAK, whole hole": 0.43}}, "run_times": ["r²SCAN ground state, with core levels and field gradients, in VASP, 2 runs (170 to 171 atoms): 557 to 610 s each on 16 vCPUs (Intel Xeon).", "r²SCAN single point with a core hole, and its absorption at that density, in VASP, 2 runs (170 to 171 atoms): 2,416 to 2,420 s each on 16 vCPUs (AMD EPYC, Intel Xeon).", "r²SCAN single point with half a core hole, and its absorption at that density, in VASP, 2 runs (170 to 171 atoms): 2,111 to 2,507 s each on 16 vCPUs (Intel Xeon).", "LAK single point with a core hole, and its absorption at that density, in VASP, 2 runs (170 to 171 atoms): 3,171 to 3,238 s each on 16 vCPUs (AMD EPYC).", "LAK ground state, with core levels and field gradients, in VASP, 2 runs (170 to 171 atoms): 824 to 981 s each on 16 vCPUs (AMD EPYC, Intel Xeon)."]}